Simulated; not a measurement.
{"formula": "Sr4Fe4O11", "space_group": "Pnnm", "property": "magnetic ground state among collinear orders", "method": {"name": "r²SCAN+U (U = 2.5 eV on Fe)", "program": "dft", "known_error": "On oxides and halides with a U in our tests, it told rightly whether a magnet has a net moment or is an antiferromagnet in 158 of 184, missed measured ordered moments by 0.3 μB on average, and gave an order to 10 of 11 that really have none. Its competing phases and elements may have used any of our builds. Put on one zero, their energies agreed within 0.13 meV per atom in nine of ten, but about one magnetic run in fifty ended in another state."}, "notes": ["The moments are spins alone, and a site's is that within a sphere whose radius is about 0.4 of its atom's shortest bond.", "A label such as Fe1 counts that element's sites, in the structure's order.", "In our tests on oxides, the gap in r²SCAN with a U missed measured ones by 0.5 eV on average, and was about as often too wide as too narrow."], "caution": "Some of these results are doubtful; see the notes after them.", "values": {"magnetic_order": "antiferromagnetic", "kind_of_order_is_decided_in_this_method": true, "net_moment_μB_per_formula_unit": 0.0, "site_moments_μB": {"Fe1": [3.51, -3.51], "Fe2": [3.64, -3.64], "O2": [0.07, -0.07], "O4": [0.09, -0.09], "O6": [0.12, -0.12]}, "list_of_orders": [{"order": "the ground state's order (spins opposed in all of the Fe1–Fe2 pairs at 3.78 Å, none of the Fe2–Fe2 pairs at 3.79 Å, none at 3.89 Å, none of the Fe1–Fe1 pairs at 3.89 Å, none of the Fe1–Fe2 pairs at 3.90 Å and all at 3.93 Å)", "energy_meV_per_magnetic_atom": -54}, {"order": "spins opposed in all of the Fe1–Fe2 pairs at 3.78 Å, none of the Fe2–Fe2 pairs at 3.79 Å, none at 3.89 Å, none of the Fe1–Fe1 pairs at 3.89 Å, half of the Fe1–Fe2 pairs at 3.90 Å and all at 3.93 Å", "energy_meV_per_magnetic_atom": -50}, {"order": "spins opposed in all of the Fe1–Fe2 pairs at 3.78 Å, all of the Fe2–Fe2 pairs at 3.79 Å, none at 3.89 Å, none of the Fe1–Fe1 pairs at 3.89 Å, half of the Fe1–Fe2 pairs at 3.90 Å and none at 3.93 Å", "energy_meV_per_magnetic_atom": -46}, {"order": "parallel spins", "energy_meV_per_magnetic_atom": 0}, {"order": "spins opposed in all of the Fe1–Fe2 pairs at 3.78 Å, all of the Fe2–Fe2 pairs at 3.79 Å, all at 3.89 Å, all of the Fe1–Fe1 pairs at 3.89 Å, all of the Fe1–Fe2 pairs at 3.90 Å and all at 3.93 Å", "energy_meV_per_magnetic_atom": 66}]}, "structure": {"cell": {"a": 5.489, "b": 10.944, "c": 7.765}, "sites": [["Sr", "8h", 0.2354, 0.1274, 0.2574], ["Fe", "4g", 0.2395, 0.8672, 0], ["Fe", "4g", 0.2419, 0.3765, 0], ["O", "2a", 0, 0, 0], ["O", "2b", 0, 0, 0.5], ["O", "2c", 0, 0.5, 0], ["O", "4g", -0.0097, 0.2571, 0], ["O", "4g", 0.4768, 0.2404, 0], ["O", "8h", 0.2281, 0.3872, 0.2604]], "relaxed_in": "r²SCAN+U (U = 2.5 eV on Fe)", "starting_structure": "a calculated one from the Materials Project"}, "ground_state": {"method": "r²SCAN+U", "program": "dft", "energy_above_hull_meV_per_atom": 26}, "notes_on_the_results": {"notes": ["By their coarse meshes of k-points, the list's energies can be several meV off.", "The crystal lies 26 meV per atom above another structure of this formula, a measured one (COD 1521171) in space group Cmmm.", "Spins are opposed in all of the Fe1–Fe2 pairs at 3.75 Å and in none of the Fe2–Fe2 pairs at 3.79 Å. The spins form (010) layers 2.8 Å apart, two up and two down. The pairs that O bridges at over 140° are Fe–O–Fe at 3.75 Å (176°) and 3.90 Å (168°), all opposed; and Fe–O–Fe at 3.79 to 3.92 Å (167 to 180°), all parallel.", "This is the lowest state found from 61 collinear starts. The list's distances and energies, per Fe, are from rougher runs with fewer k-points, on the structure relaxed from parallel spins. With the two compared states relaxed and with the full k-points, this state lies 60 meV per Fe below parallel spins. The list leaves out further states, from −45 up.", "The electrons with a U may settle in several states, and this is the lowest that a search found in this cell."]}}